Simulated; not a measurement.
{"formula": "Sr2CuReO6", "space_group": "C2/m", "property": "refractive index and optical absorption", "method": {"name": "r²SCAN by independent particles, moved to HSE06's gap, without excitons, local fields, phonons or spin–orbit coupling", "program": "dft", "known_error": "In our tests on 54 crystals with direct gaps over 1.2 eV, it missed the refractive index measured below the gap by 3% on average, while Abbe numbers were about a quarter too high, and absorption near the edge was often only half the measured."}, "notes": ["The onsets share the error of HSE06's gap. In our tests on nine compounds of Cu with an early transition metal, HSE06 was usually too wide, by 0.3 eV on average, and in two such oxides of Ag it was within 0.25.", "Coordinates of k are in the reciprocal axes of the conventional cell.", "The remaining notes are on the crystal's structure and ground state.", "r²SCAN binds monovalent Cu in oxides too weakly against divalent Cu and the metal, by about 0.1 eV for each Cu atom in our test against measurement. So it makes Cu₂O unstable against CuO and Cu, though the real one is stable.", "The ground state's two gaps alone don't show whether spin–orbit coupling has inverted the bands.", "r²SCAN puts Cu's and Ag's filled d levels too high, so such a compound's gap is typically 0.8 to 1.5 eV too narrow, and can close.", "With spin–orbit coupling a gap in r²SCAN is usually too narrow, unless the bands are inverted, so it needn't be nearer the real one than the gap without."], "caution": "Some of these results are doubtful; see the notes after them.", "structure": {"cell": {"a": 9.672, "b": 5.586, "c": 5.719, "beta": 125.59}, "sites": [["Sr", "4i", 0.2509, 0, 0.7465], ["Cu", "2a", 0, 0, 0], ["Re", "2d", 0, 0.5, 0.5], ["O", "4i", 0.2659, 0, 0.1926], ["O", "8j", 0.0402, 0.2625, 0.3112]], "relaxed_in": "r²SCAN", "starting_structure": "a calculated one from the Alexandria database"}, "values": {"refractive_index_at_long_wavelengths": 3.13, "electronic_permittivity": 9.78, "refractive_index_at_589_nm": 2.0, "refractive_index_at_589_nm_by_polarisation": {"nearly perpendicular to the bc plane": 1.62, "along b": 2.15, "at 3° from c": 2.19}, "birefringence_at_long_wavelengths": 0.272, "birefringence_at_589_nm": 0.569, "abbe_number": null, "onset_of_direct_absorption_at_1_per_μm_eV": 1.08, "onset_above_band_gap_eV": 0.0, "onset_of_direct_absorption_at_10_per_μm_eV": 1.22, "direct_absorption_at_589_nm_per_μm": 11, "efficiency_of_an_ideal_solar_cell_0.5_μm_thick_by_direct_absorption_percent": 31.4}, "ground_state": {"method": "r²SCAN", "program": "dft", "energy_above_hull_meV_per_atom": 50, "magnetic_order": "none"}, "notes_on_the_results": {"notes": ["Every transition is moved up by 0.78 eV, which makes the least direct gap 1.07 eV, as in HSE06. That is also its band gap.", "The transition across r²SCAN's least direct gap, at the zone-boundary point k = (0, 0, 0.5), is weak: its Kane energy 2|p|²/m is 0.34 eV, as a mean over polarisations. No transition at that point up to 3.0 eV higher has a mean Kane energy of 1 eV.", "The polarisations' onsets lie close together: their spread, from where one reaches 1 per μm to where all do, is 0.06 eV.", "Up to 8 eV, the mean ε₂, smoothed by 0.1 eV, has peaks of 13 at 1.4 eV, 12 at 2.6 eV, 8.5 at 4.8 eV and 3.2 at 6.5 eV.", "Light of 589 nm lies above the direct gap, so the index there is the real part of a complex one, which we haven't tested and which can change fast with the wavelength. The mean index rises by 1.6518 from 656 to 486 nm, for an Abbe number of 0.6, which doesn't count, since the crystal absorbs at or near those wavelengths.", "Sunlight (AM1.5G) offers 44.7 mA/cm² above the band gap of 1.07 eV, of which a film 500 nm thick on a mirror, with no reflection at its front, absorbs 43.7. With only the radiative loss of a perfect absorber with that gap, a film's efficiency would be 31.4%. That is as uncertain as the absorption near the edge.", "The shift exceeds the gap that it corrects, so the strength of the absorption near the edge is uncertain. If p, d or f levels of Re form a band edge, spin–orbit coupling mixes them, which can brighten a weak or forbidden transition, though not one that parity forbids.", "Spin–orbit coupling, which is left out, narrows the least direct gap by 0.11 eV, and may move the onsets by as much."]}, "run_times": {"this_property": ["HSE06 single point with band energies (10 atoms, 5×5×5 k-mesh, bands at 7 k-points): 34 s on 16 vCPUs (Intel Xeon).", "r²SCAN single point with independent-particle optics (10 atoms, 288 k-points, 144-point k-mesh for the optics, 89 bands, k·p interpolation between the k-points): 44 s on 4 vCPUs (Intel Xeon).", "r²SCAN single point with independent-particle optics (10 atoms, 288 k-points, 1 k-point for the optics, 28 empty bands): 38 s on 4 vCPUs (Intel Xeon).", "Together these used 15 vCPU-minutes."]}}